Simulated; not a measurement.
{"formula": "BeIn2Se4", "space_group": "I-42m", "property": "phonon spectrum", "method": {"name": "harmonic phonons by finite displacements in r²SCAN+rVV10", "program": "The DFT code for the forces and phonopy 4.13 for the interpolation, with our own scripts for the force constants and sums", "known_error": "In our tests of r²SCAN on insulators without moments, the highest optical frequency at Γ, without any longitudinal shift, was typically 1.3% from the measured one (91 crystals) and the entropy at 298 K 1.2% (62), with nine in ten within about 6 and 4%, but one soft polar mode was 30% too low."}, "notes": ["The force constants are from frozen waves at 4 distinct wavevectors, on a superlattice that is at least 11 Å across.", "The LO–TO splitting is from Born charges and ε∞ found by perturbation theory with r²SCAN.", "The optical frequencies at Γ are without the shift of the longitudinal modes.", "The sums over the modes are given whether or not the crystal survives to each temperature, and leave out anharmonicity and thermal expansion.", "An instability between the calculated wavevectors could be missed, as could a weak one to a uniform strain.", "The Debye temperature is that of a Debye spectrum with the same mean frequency, and can lie far from the usual one, which rests on the sound waves.", "The dispersion's lines are in the reciprocal axes of the conventional cell, and run from Γ up to the wave that doubles the primitive cell. A point with * is interpolated, which is least sure for the lowest branches, and can make a real mode imaginary. At ζ = 0 the longitudinal modes have their shift for that direction.", "Wavevectors q are in the reciprocal axes of the conventional cell.", "The remaining notes are on the crystal's structure and ground state.", "The gap in r²SCAN+rVV10 is typically 20 to 30% too narrow, by our tests."], "structure": {"cell": {"a": 5.781, "c": 10.726}, "sites": [["Be", "2a", 0, 0, 0], ["In", "4d", 0, 0.5, 0.25], ["Se", "8i", 0.2413, 0.2413, 0.1011]], "relaxed_in": "r²SCAN+rVV10", "starting_structure": "a calculated one, made by putting other elements into a structure from the Materials Project or the Crystallography Open Database and relaxing it with the learned potential PET-OMat"}, "values": {"has_imaginary_modes": false, "highest_frequency_cm-1": 499, "optical_frequencies_at_gamma_cm-1": [72, 72, 72, 100, 100, 132, 134, 189, 197, 198, 198, 212, 212, 215, 237, 398, 480, 480], "highest_longitudinal_frequency_at_gamma_cm-1": 495, "frequencies_at_zone_boundary_cm-1": {"q = (1/2, 1/2, 0)": [42, 44, 56, 61, 70, 75, 86, 96, 138, 157, 171, 193, 198, 203, 212, 217, 222, 236, 403, 486, 499], "q = (1/2, 0, 1/2)": [42, 55, 66, 71, 76, 79, 90, 93, 130, 143, 166, 186, 203, 207, 212, 223, 227, 231, 396, 491, 494], "q = (0, 0, 1)": [51, 51, 54, 78, 79, 79, 85, 85, 112, 158, 159, 198, 198, 207, 213, 213, 219, 246, 418, 493, 493]}, "dispersion_cm-1": {"(ζ, 0, 0)": {"ζ = 0": [0, 0, 0, 72, 72, 76, 100, 104, 132, 134, 189, 197, 198, 201, 212, 215, 231, 237, 398, 480, 495], "ζ = 1/4*": [30, 37, 45, 68, 69, 80, 96, 98, 134, 134, 183, 189, 204, 207, 207, 216, 232, 235, 396, 484, 494], "ζ = 1/2*": [49, 53, 62, 68, 77, 82, 86, 96, 130, 141, 174, 179, 201, 209, 217, 218, 227, 232, 397, 491, 494], "ζ = 3/4*": [55, 55, 60, 70, 75, 82, 83, 93, 120, 154, 163, 185, 199, 212, 213, 220, 223, 237, 409, 493, 494], "ζ = 1": [51, 51, 54, 78, 79, 79, 85, 85, 112, 158, 159, 198, 198, 207, 213, 213, 219, 246, 418, 493, 493]}, "(ζ, ζ, 0)": {"ζ = 0": [0, 0, 0, 72, 72, 76, 100, 104, 132, 134, 189, 197, 198, 201, 212, 215, 231, 237, 398, 480, 495], "ζ = 1/8*": [19, 27, 36, 69, 71, 77, 96, 102, 133, 135, 186, 192, 202, 204, 211, 213, 232, 236, 397, 483, 494], "ζ = 1/4*": [34, 49, 61, 62, 68, 79, 85, 97, 136, 140, 185, 185, 204, 207, 210, 213, 231, 234, 397, 490, 491], "ζ = 3/8*": [41, 53, 59, 60, 69, 77, 84, 95, 138, 149, 177, 189, 200, 206, 211, 216, 225, 235, 401, 488, 496], "ζ = 1/2": [42, 44, 56, 61, 70, 75, 86, 96, 138, 157, 171, 193, 198, 203, 212, 217, 222, 236, 403, 486, 499]}, "(0, 0, ζ)": {"ζ = 0": [0, 0, 0, 72, 72, 72, 100, 100, 132, 134, 189, 197, 198, 198, 212, 212, 237, 239, 418, 480, 480], "ζ = 1/4*": [18, 18, 28, 70, 73, 73, 99, 99, 126, 139, 191, 193, 198, 198, 212, 212, 236, 240, 418, 482, 482], "ζ = 1/2*": [35, 35, 53, 64, 75, 75, 94, 94, 119, 145, 182, 196, 198, 198, 212, 212, 231, 243, 418, 487, 487], "ζ = 3/4*": [46, 46, 57, 71, 77, 77, 88, 88, 114, 151, 169, 198, 198, 202, 213, 213, 224, 246, 418, 491, 491], "ζ = 1": [51, 51, 54, 78, 79, 79, 85, 85, 112, 158, 159, 198, 198, 207, 213, 213, 219, 246, 418, 493, 493]}}, "density_of_states": {"bin_width_cm-1": 25, "percent_of_modes": [0, 7, 15, 16, 1, 7, 4, 7, 19, 9, 0, 0, 0, 0, 0, 2, 3, 0, 0, 10]}, "mean_frequency_cm-1": 184, "mean_frequency_by_element_cm-1": {"Be": 443, "In": 127, "Se": 148}, "debye_temperature_of_the_mean_frequency_K": 354, "widest_gap_cm-1": 149, "branch_groups": [{"branches": 8, "range_cm-1": [0, 104], "kinetic_energy_percent": {"Se": 55, "In": 44}}, {"branches": 10, "range_cm-1": [112, 246], "kinetic_energy_percent": {"Se": 75, "In": 25}}, {"branches": 1, "range_cm-1": [395, 418], "kinetic_energy_percent": {"Be": 96}}, {"branches": 2, "range_cm-1": [480, 499], "kinetic_energy_percent": {"Be": 95}}], "zero_point_energy_meV_per_atom": 34.3, "vibrational_free_energy_meV_per_atom": {"50 K": 33, "100 K": 28, "200 K": 7, "298 K": -24, "600 K": -163, "1000 K": -406}, "vibrational_entropy_J_per_K_mol_atoms": {"50 K": 5.3, "100 K": 13.6, "200 K": 26.4, "298 K": 35.1, "600 K": 51.7, "1000 K": 64.3}, "isochoric_heat_capacity_J_per_K_mol_atoms": {"50 K": 8.5, "100 K": 15.4, "200 K": 20.9, "298 K": 22.8, "600 K": 24.4, "1000 K": 24.7}, "isochoric_specific_heat_at_298_K_J_per_g_K": 0.288, "mean_on_site_force_constant_N_per_m": {"Be": 109, "In": 145, "Se": 127}, "rms_displacement_along_one_axis_at_298_K_Å": {"Be": 0.119, "In": 0.109, "Se": 0.109}, "rms_displacement_along_one_axis_at_0_K_Å": {"Be": 0.072, "In": 0.041, "Se": 0.045}, "rms_displacement_by_axis_at_298_K_Å": {"Be": {"c": 0.11, "perpendicular to c": 0.123}, "In": {"c": 0.115, "perpendicular to c": 0.105}, "Se": {"c": 0.105, "perpendicular to c": 0.111}}}, "ground_state": {"method": "r²SCAN+rVV10", "program": "dft", "energy_above_hull_meV_per_atom": 0, "magnetic_order": "none"}, "notes_on_the_results": {"notes": ["The zone's boundary is listed only where a wave doubles the cell. The softest mode there has 52% of its kinetic energy on Se and 47% on In."]}, "run_times": {"this_property": ["r²SCAN+rVV10 single point, 9 runs (7 atoms, 128 k-points): 12 to 24 s each on 4 vCPUs (Intel Xeon), summing to 3.1 min.", "r²SCAN+rVV10 single point, 21 runs (14 atoms, 64 k-points): 11 to 45 s each on 16 vCPUs (Intel Xeon), summing to 5.8 min.", "r²SCAN DFPT permittivity and Born charges with their ground state (7 atoms, 75 k-points, 7×7×7 k-mesh for the density and further k-points of its own for the field's response): 78 s on 4 vCPUs (Intel Xeon).", "phonopy, phonon spectrum and thermal properties from given force constants (7 atoms): 2 s on 4 vCPUs (AMD EPYC).", "phonopy, phonon density of states from given force constants (7 atoms): 2 s on 4 vCPUs (AMD EPYC).", "phonopy, phonon dispersion from given force constants (7 atoms): 1 s on 4 vCPUs (AMD EPYC).", "Together these used 1.8 vCPU-hours."]}}